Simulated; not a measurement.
{"formula": "CaMnTi(PO4)3", "space_group": "Cc", "property": "magnetic ground state among collinear orders", "method": {"name": "r²SCAN+U (U = 1.7 eV on Mn and 1.4 eV on Ti)", "program": "dft", "known_error": "On oxides and halides with a U in our tests, it told rightly whether a magnet has a net moment or is an antiferromagnet in 158 of 184, missed measured ordered moments by 0.3 μB on average, and gave an order to 10 of 11 that really have none. Its competing phases and elements may have used one too. Put on one zero, their energies agreed within 0.13 meV per atom in nine of ten, but about one magnetic run in fifty ended in another state."}, "notes": ["The moments are spins alone, and a site's is that within a sphere whose radius is about 0.4 of its atom's shortest bond.", "A label such as O5 counts that element's sites, in the structure's order.", "In our tests on oxides, the gap in r²SCAN with a U missed measured ones by 0.5 eV on average, and was about as often too wide as too narrow.", "With a U, an order of the d orbitals can distort a crystal far more than it really does."], "caution": "Some of these results are doubtful; see the notes after them.", "values": {"magnetic_order": "ferromagnetic", "kind_of_order_is_decided_in_this_method": true, "net_moment_μB_per_formula_unit": 4.0, "magnetisation_T": 0.2, "site_moments_μB": {"Mn": 3.28, "O5": 0.03}, "list_of_orders": [{"order": "parallel spins", "energy_meV_per_magnetic_atom": 0}, {"order": "spins opposed in none of the Mn–Mn pairs at 6.07 Å, half at 6.11 Å and none at 6.21 Å", "energy_meV_per_magnetic_atom": 1.8}, {"order": "spins opposed in none of the Mn–Mn pairs at 6.07 Å, all at 6.11 Å and none at 6.21 Å", "energy_meV_per_magnetic_atom": 3.6}, {"order": "spins opposed in none of the Mn–Mn pairs at 6.07 Å, half at 6.11 Å and all at 6.21 Å", "energy_meV_per_magnetic_atom": 8.7}, {"order": "spins opposed in all of the Mn–Mn pairs at 6.07 Å, half at 6.11 Å and none at 6.21 Å", "energy_meV_per_magnetic_atom": 13.2}]}, "structure": {"cell": {"a": 14.721, "b": 8.629, "c": 8.736, "beta": 123.98}, "sites": [["Ca", "4a", 0, 0.2443, 0], ["Mn", "4a", 0.1394, 0.2443, 0.4341], ["Ti", "4a", 0.3457, 0.2515, 0.0526], ["P", "4a", 0.0957, 0.3924, 0.7338], ["P", "4a", 0.2445, 0.0448, 0.2479], ["P", "4a", 0.3866, 0.3956, 0.7403], ["O", "4a", 0.0032, 0.3118, 0.7381], ["O", "4a", 0.083, 0.4335, 0.2304], ["O", "4a", 0.0902, 0.3471, 0.5607], ["O", "4a", 0.1673, 0.1537, 0.2646], ["O", "4a", 0.1719, 0.0385, 0.5678], ["O", "4a", 0.2027, 0.3343, 0.9118], ["O", "4a", 0.2834, 0.3355, 0.5692], ["O", "4a", 0.3079, 0.064, 0.917], ["O", "4a", 0.3319, 0.145, 0.2486], ["O", "4a", 0.3928, 0.3554, 0.9187], ["O", "4a", 0.393, 0.4255, 0.2392], ["O", "4a", 0.4836, 0.3268, 0.7438]], "relaxed_in": "r²SCAN+U (U = 1.7 eV on Mn and 1.4 eV on Ti)", "starting_structure": "a calculated one from the Materials Project"}, "ground_state": {"method": "r²SCAN+U", "program": "dft", "energy_above_hull_meV_per_atom": 15}, "notes_on_the_results": {"notes": ["By their coarse meshes of k-points, the list's energies can be several meV off.", "The crystal's relaxation began in space group R3c with 36 atoms in the primitive cell, and didn't keep that symmetry.", "This is the lowest state found from ten collinear starts. The list's distances and energies, per Mn, are from rougher runs with fewer k-points, on the structure relaxed from parallel spins. With the full k-points, and relaxed only where that promised a gain, the best other state of short period lies 3.6 meV per Mn higher. An order that turns over less often, as with two layers up and two down, lies closer to parallel spins, at +1.8 meV per Mn with the full k-points, but isn't counted as the best other state. The gap depends on the magnetic order: on the k-points of the final runs in r²SCAN+U, an order with opposed spins at +3.6 meV per Mn has a gap about 0.4 eV wider than the given order's. The list leaves out further states, from +9.4 up.", "The electrons with a U may settle in several states, and this is the lowest that a search found in this cell. The orbitals with a U have less symmetry than the starting structure, and the atoms were free to follow."]}}